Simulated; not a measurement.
{"formula": "Sr4OBr6", "space_group": "P6_3mc", "property": "relaxed structure and formation energy", "method": {"name": "r²SCAN+rVV10", "program": "dft", "known_error": "On compounds with a large volume per atom in our tests, it missed measured formation enthalpies by 0.06 eV per atom and volumes by 1.7% on average. Its competing phases and elements may have used any of our builds. Put on one zero, their energies agreed within 0.13 meV per atom in nine of ten, but about one magnetic run in fifty ended in another state."}, "notes": ["A learned potential took the relaxation's first steps, and DFT finished it. No distortion of lower symmetry was looked for, except any that an order of spins or orbitals brings, so the crystal may be unstable against one.", "The hull is built from a list of measured and predicted phases of these elements, in the same method. Most of those were relaxed by a learned potential and then loosely by DFT, which in a few left the potential's cell as it was.", "A label such as Sr1 counts that element's sites, in the structure's order.", "The formation energy is relative to fcc Sr (ferromagnetic in r²SCAN+rVV10, unlike the real metal; the moments lower that metal by about 8 meV per Sr atom), O₂ molecules and solid Br₂.", "The gap of a halide in r²SCAN+rVV10 is typically 25 to 35% too narrow, by our tests."], "structure": {"cell": {"a": 9.835, "c": 7.522}, "sites": [["Sr", "2b", "1/3", "2/3", 0], ["Sr", "6c", 0.2002, 0.7998, 0.4135], ["O", "2b", "1/3", "2/3", 0.3138], ["Br", "6c", 0.1372, 0.8628, 0.027], ["Br", "6c", 0.4665, 0.5335, 0.7096]], "relaxed_in": "r²SCAN+rVV10", "before_relaxation": {"source": "a calculated one from the Materials Project", "space_group": "P6_3mc", "cell": {"a": 9.909, "c": 7.604}, "sites": [["Sr", "2b", "1/3", "2/3", 0], ["Sr", "6c", 0.2007, 0.7993, 0.4131], ["O", "2b", "1/3", "2/3", 0.3132], ["Br", "6c", 0.1386, 0.8614, 0.028], ["Br", "6c", 0.4656, 0.5344, 0.7086]]}}, "values": {"formation_energy_eV_per_atom": -2.597, "energy_above_hull_meV_per_atom": 0, "cohesive_energy_eV_per_atom": 4.37, "band_gap_eV": 5.06, "gap_is_direct": false, "least_direct_gap_eV": 5.1, "density_g_per_cm3": 4.46, "volume_Å3_per_atom": 28.64, "magnetic_order": "none", "dimensions_of_bonding": 3, "is_polar": true, "nearest_neighbours_Å": {"Sr–O": 2.36, "Sr–Br": 3.1}, "neighbours": {"Sr1": "1 O at 2.36 Å and 9 Br (3 at 3.15, 3 at 3.35 and 3 at 3.76 Å)", "Sr2": "1 O at 2.39 Å and 7 Br at 3.10 to 3.37 Å", "O": "4 Sr (1 at 2.36 and 3 at 2.39 Å)", "Br1": "4 Sr (1 at 3.10, 2 at 3.14 and 1 at 3.35 Å)", "Br2": "6 Sr at 3.15 to 3.76 Å"}, "shortest_distances_of_other_pairs_Å": {"Sr–Sr": 3.85}, "lowest_mixture_of_other_formulas": [{"formula": "SrBr2", "space_group": "P4/n", "share_of_atoms": 0.545, "formation_energy_eV_per_atom": -2.424, "structure_is_from": "the Materials Project"}, {"formula": "Sr2OBr2", "space_group": "Ibam", "share_of_atoms": 0.455, "formation_energy_eV_per_atom": -2.699, "structure_is_by_analogy": true}], "energy_above_that_mixture_meV_per_atom": -48}, "measured": ["Measured: density 4.38 g/cm³ (hexagonal, directly measured density).", "Measured: density 4.47 g/cm³ (hexagonal, X-ray density)."], "notes_on_the_results": {"notes": ["Through its 1 O and 9 Br, Sr1 shares faces with 9 Sr, edges with 3 Sr, and corners with 6 Sr. Through its 1 O and 7 Br, Sr2 shares faces with 5 Sr, edges with 5 Sr, and corners with 6 Sr.", "Learned potentials relaxed some other structures of this formula and put them higher, and DFT didn't calculate them. The nearest is in space group P4_2/nmc, and is estimated to lie about 105 meV per atom higher.", "The relaxed crystal is itself among the listed phases, one from the Materials Project, and the Materials Project or the COD lists a sample in its space group.", "No moments survive from a start with parallel spins.", "The band gap is indirect, from M to Γ. The least direct gap lies at Γ."]}, "run_times": {"relaxation_and_ground_state": ["r²SCAN+rVV10 single point (22 atoms, 3×3×3 k-mesh, spin-polarised): 34 s on 4 vCPUs (AMD EPYC).", "r²SCAN+rVV10 single point (22 atoms, 80 k-points): 10 s on 16 vCPUs (AMD EPYC).", "r²SCAN+rVV10 relaxation (22 atoms, 3×3×3 k-mesh, 5 steps): 13 s on 16 vCPUs (AMD EPYC).", "r²SCAN+rVV10 single point with band energies, 2 runs (22 atoms, 3×3×3 k-mesh): 18 s (bands at 26 k-points) and 24 s (bands at 40 k-points) on 16 vCPUs (AMD EPYC).", "Together these used 20 vCPU-minutes."]}}